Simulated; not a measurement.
{"formula": "MoI3", "space_group": "P6_3/mcm", "property": "effective masses", "method": {"name": "r²SCAN+U+rVV10 without spin–orbit coupling or phonons, as the bare bands' conductivity masses, averaged over each edge's carriers at 300 K", "program": "The DFT code and BoltzTraP2 26.3.1", "known_error": "We have no test on magnets, whose masses depend strongly on the functional and the U."}, "notes": ["A carrier's mass is the harmonic mean over directions.", "The distance to the next band is the least at one k-point, among the states within 0.1 eV of the edge.", "Spin–orbit coupling on its heavy atoms can change the masses markedly.", "The moments are held in their order, which a real crystal may have lost at 300 K. Another order, even of nearly the same energy, can halve or double a heavy mass.", "These masses can depend strongly on the U, and with the same U two codes differed by a quarter in one of our tests. Real carriers in such a crystal may hop as small polarons, which are left out.", "The remaining notes are on the crystal's structure and ground state.", "r²SCAN+U+rVV10 can choose the wrong magnetic order, or give one to a crystal that really has none."], "caution": "Some of these results are doubtful; see the notes after them.", "structure": {"cell": {"a": 7.135, "c": 6.811}, "sites": [["Mo", "2b", 0, 0, 0], ["I", "6g", 0.3168, 0, 0.25]], "relaxed_in": "r²SCAN+U+rVV10 (U = 2.7 eV on Mo)", "starting_structure": "a calculated one from the Open Quantum Materials Database"}, "values": {"electron_mass_mₑ": 1.4, "electron_masses_by_direction_mₑ": {"in the ab plane": 2.6, "along c": 0.73}, "electron_density_of_states_mass_mₑ": 4.2, "effective_density_of_conduction_states_at_300_K_per_cm3": 2.2e+20, "conduction_bottom_at": "Γ", "distance_to_the_next_conduction_band_of_its_spin_eV": 0.0, "hole_mass_mₑ": 1.3, "hole_masses_by_direction_mₑ": {"in the ab plane": 1.2, "along c": 1.5}, "hole_density_of_states_mass_mₑ": 2.0, "effective_density_of_valence_states_at_300_K_per_cm3": 7.1e+19, "valence_top_at": "K", "distance_to_the_next_valence_band_of_its_spin_eV": 0.0}, "ground_state": {"method": "r²SCAN+U+rVV10", "program": "dft", "energy_above_hull_meV_per_atom": 26, "magnetic_order": "antiferromagnetic"}, "notes_on_the_results": {"notes": ["Two bands of one spin meet at the conduction bottom, to within 5 meV.", "HSE06 puts the conduction bottom at M, so the electrons' masses may differ from these.", "HSE06 puts the valence top at L, so the holes' masses may differ from these.", "The remaining notes are on the crystal's structure and ground state.", "The crystal's relaxation began in space group Pmmn with 16 atoms in the primitive cell, and ended within 0.03 Å of the higher symmetry of space group P6_3/mcm.", "The crystal lies 26 meV per atom above another structure of this formula, one built by analogy with a form of CrI₃, in space group P3_112.", "A U works against bonds between atoms of Mo or W, and favours moments in their place. In this crystal, atoms of Mo or W have moments, and their polyhedra share edges or faces. Not all such neighbours really bond. But if these do, their moments, their couplings and the gap may be false, and a form with shorter bonds may be more stable.", "The gap in r²SCAN+U+rVV10 may be too narrow, but a U on Mo or W can also open a gap in a crystal that is really a metal."]}, "run_times": {"this_property": ["r²SCAN+U+rVV10 single point with band energies, 7 runs (8 atoms, 128 k-points, spin-polarised): from 8 s (bands at 1 k-point) to 38 s (bands at 269 k-points) on 16 vCPUs, summing to 2.9 min.", "BoltzTraP2, band interpolation and Boltzmann transport (8 atoms, 12 bands, 626 irreducible k-points): 32 s on 4 vCPUs (AMD EPYC).", "Together these used 49 vCPU-minutes."]}}